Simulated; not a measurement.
{"formula": "Ba2(TeO2)(TeO3)", "space_group": "Pm", "property": "electric field gradients and quadrupole couplings", "method": {"name": "r²SCAN", "program": "dft", "known_error": "In our tests on 74 crystals, 83 quadrupole couplings of various elements lay typically 10% from the measured ones, and within 25% four times in five, though small ones can be far off."}, "notes": ["The gradients are for atoms at rest. Vzz is the tensor's principal value of largest size. A coupling is the size of eQVzz/h, for the isotope's tabulated quadrupole moment Q (Stone, IAEA, INDC(NDS)-0833, 2021). A site's number counts its element's sites in the structure's order.", "Spin–orbit coupling is left out, which can move the gradients at and beside Te. In our tests it moved some heavy elements' by next to nothing, and Bi's in Bi₂Se₃ by over half."], "caution": "Some of these results are doubtful; see the notes after them.", "values": {"sites": {"Ba1": {"Vzz_1e21_V_per_m2": -11.8, "asymmetry": 0.29, "isotope": "137Ba", "quadrupole_coupling_size_MHz": 67.3, "highest_NQR_line_MHz": 34.1}, "Ba2": {"Vzz_1e21_V_per_m2": -8.57, "asymmetry": 0.98, "isotope": "137Ba", "quadrupole_coupling_size_MHz": 48.9, "highest_NQR_line_MHz": 28.1}, "Te1": {"Vzz_1e21_V_per_m2": -42.1, "asymmetry": 0.03}, "Te2": {"Vzz_1e21_V_per_m2": -104, "asymmetry": 0.38}, "O1": {"Vzz_1e21_V_per_m2": 9.37, "asymmetry": 0.3, "Vzz_axis": "towards a neighbouring Te", "isotope": "17O", "quadrupole_coupling_size_MHz": 5.8, "highest_NQR_line_MHz": 1.71}, "O2": {"Vzz_1e21_V_per_m2": 14.0, "asymmetry": 0.37, "Vzz_axis": "towards a neighbouring Te", "isotope": "17O", "quadrupole_coupling_size_MHz": 8.66, "highest_NQR_line_MHz": 2.53}, "O3": {"Vzz_1e21_V_per_m2": 10.6, "asymmetry": 0.12, "Vzz_axis": "towards a neighbouring Te", "isotope": "17O", "quadrupole_coupling_size_MHz": 6.58, "highest_NQR_line_MHz": 1.97}}}, "structure": {"cell": {"a": 4.557, "b": 5.973, "c": 7.169, "beta": 107.08}, "sites": [["Ba", "1a", 0, 0, 0], ["Ba", "1b", 0.3273, 0.5, 0.6427], ["Te", "1a", 0.7165, 0, 0.4633], ["Te", "1b", 0.604, 0.5, 0.1764], ["O", "1a", 0.2917, 0, 0.4289], ["O", "2c", 0.4915, 0.2592, 0.9894], ["O", "2c", 0.8311, 0.2358, 0.642]], "relaxed_in": "r²SCAN", "starting_structure": "a calculated one from the Alexandria database"}, "ground_state": {"method": "r²SCAN", "program": "dft", "energy_above_hull_meV_per_atom": 83, "magnetic_order": "none"}, "notes_on_the_results": {"notes": ["By Löwdin's projections, O1's p orbital along the axis of Vzz holds 1.49 electrons, and the two across it 1.78 each on average; O2's p orbital along the axis of Vzz holds 1.41 electrons, and the two across it 1.79 each on average; O3's p orbital along the axis of Vzz holds 1.47 electrons, and the two across it 1.77 each on average. These counts move charge from anions to cations, so they compare only between sites with like neighbours, and to about 0.03 electron. In our tests such counts followed large changes of a gradient, but not always those of about 10%.", "Where the asymmetry is near 1, Vzz's sign and axis say little.", "The remaining notes are on the crystal's structure and ground state.", "The crystal's relaxation began in space group P1 with 9 atoms in the primitive cell, and ended within 0.03 Å of the higher symmetry of space group Pm.", "At its size, the gap in r²SCAN is typically 20 to 40% too narrow, by our tests, and can be under half the real one."]}, "run_times": {"this_property": ["r²SCAN single point with electric field gradients (9 atoms, 224 k-points): 12 s on 16 vCPUs (AMD EPYC).", "r²SCAN single point (9 atoms, 224 k-points): 14 s on 16 vCPUs (AMD EPYC).", "Together these used 6.9 vCPU-minutes."]}}